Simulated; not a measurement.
{"material": "amorphous Ta₀.₉Si₀.₁O₂.₄₅ on InGaAs₂", "family": "amorphous insulators on silicon, germanium and other cubic channels", "design": {"channel": "InGaAs2", "host": "Ta", "guest": "Si", "share": 0.1, "nitrogen": 0}, "what": "one periodic stack of amorphous Ta₀.₉Si₀.₁O₂.₄₅ and InGaAs₂(001), with two interfaces", "formula": "Ga24In24Ta36As40O110Si4", "method": "A stack is periodic, with two abrupt interfaces on InGaAs₂(001), and has no native oxide, interlayer, hydrogen or fixed charge. Both of the channel's faces end in Ga and In. The insulator has just enough extra anions to take the electrons of the faces' cut bonds. The channel is an unstrained, ordered cell of eight atoms, and not a random alloy. The insulator was melted and quenched between the faces by the learned potential PET-MAD, with every mass set to 25 u, under restraints that keep the channel whole, its back bonds free of anions, the anions apart and the film unpolarised. Then r²SCAN relaxed it for up to about eight steps at one k-point, with the channel's inner planes held, and lined up the two sides by the potentials at their atoms. The insulator's edges are medians over 6 cells of the glass alone, which PET-MAD quenched and r²SCAN relaxed. They are from PBE0 with 1/ε∞ of exact exchange, in one snapshot of PET-MAD's zero-point and 300 K vibrations. The channel's edges are HSE06's at r²SCAN's lattice, with the valence edge raised as spin–orbit coupling raises r²SCAN's. The code is our DFT code, but for the channel's lattice and spin–orbit shift and the glass's ε∞, which are VASP's.", "check_against_measurements": {"summary": "This method failed its check, against internal photoemission from one group on 12 channels and photoemission from seven groups on silicon. Between channels, a change in the insulator's conduction edge over the channel's valence edge was 0.68 eV off (root mean square), where 0.5 was allowed and predicting no change gives 0.70. A change of insulator was 0.69 eV off for electrons, against 0.64, and 0.87 for holes, against 0.92. Without silica, both were about twice as far off as predicting no change. Against internal photoemission, the conduction edges of insulators other than silica lay 0.5 eV too low on silicon, on average, and 0.5 eV too high on germanium. Barriers for holes were 0.7 eV too high on average, and Al₂O₃'s and HfO₂'s on silicon 0.9 to 2.3 eV too high. Nine of the alloy channels weren't compared, SiGe among them. The channel's gap, which the barrier for electrons subtracts, is unchecked, as are the density, the permittivity and the bonds.", "properties": {}}, "caveats": ["The potential feels no long-range field, and it sets where the ions near the interface end up, and so the interface's dipole. Melting eight pairs again in r²SCAN moved their mean barriers by up to 0.7 eV, and the standard errors leave that out.", "A stack has a gap if r²SCAN gives it over 0.3 eV at its one k-point. The others are averaged in, and the mean is unsound if they are the majority.", "By our own rule, a cell is partly crystallised if its cations' strongest Bragg peak is over half a perfect crystal's. Glassy ones have 0.15 to 0.4 of it, and some lie between.", "The hybrid's gaps of these glasses can miss those of real films by about 2 eV either way. Silica's is 9.9 eV against a measured 8.9 (Afanas'ev and Stesmans, 2000)."], "this_stack": {"electron_barrier_ev": 2.152, "hole_barrier_ev": 3.114, "r2scan_gap_at_one_k_point_ev": 1.452}, "mean_of_all_stacks": {"electron_barrier_ev": 1.94, "hole_barrier_ev": 3.328, "percent_with_a_gap": 100.0}, "partly_crystallised": false, "strongest_bragg_peak_of_the_cations": 0.254, "mean_atom_of_the_channel_faces": {"bonds_to_insulator_anions": 2.062, "bonds_to_insulator_cations": 0.0, "bonds_along_the_face": 0.0, "share_with_under_four_bonds": 0.0}, "largest_force_left_ev_angstrom": 0.131, "quench_ps": 13.8, "structure_from_learned_potential": {"lattice_angstrom": [[11.782, 0.0, 0.0], [0.0, 11.782, 0.0], [0.0, 0.0, 33.397]], "sites_fractional": [["Ga", 0.9939, 0.0217, 0.4356], ["In", 0.2268, 0.2004, 0.4415], ["Ga", 0.012, 0.4841, 0.4424], ["In", 0.2876, 0.8061, 0.4522], ["Ga", 0.5126, 0.9843, 0.4185], ["In", 0.7017, 0.1926, 0.4401], ["Ga", 0.4941, 0.5231, 0.4354], ["In", 0.7196, 0.715, 0.449], ["As", 0.1255, 0.3645, 0.3977], ["As", 0.3795, 0.1208, 0.3923], ["As", 0.1106, 0.8694, 0.4026], ["As", 0.3793, 0.6534, 0.3959], ["As", 0.6071, 0.3699, 0.402], ["As", 0.8708, 0.1344, 0.3922], ["As", 0.6356, 0.848, 0.3879], ["As", 0.887, 0.6217, 0.4042], ["Ga", 0.9999, 0.2539, 0.3525], ["In", 0.238, 0.9888, 0.3527], ["Ga", 0.9987, 0.7494, 0.3557], ["In", 0.2527, 0.5049, 0.3551], ["Ga", 0.4979, 0.2537, 0.3524], ["In", 0.7525, 0.9991, 0.3497], ["Ga", 0.4989, 0.7496, 0.3485], ["In", 0.7504, 0.4965, 0.3565], ["As", 0.1151, 0.125, 0.3087], ["As", 0.385, 0.375, 0.3087], ["As", 0.1151, 0.625, 0.3087], ["As", 0.385, 0.875, 0.3087], ["As", 0.6151, 0.125, 0.3087], ["As", 0.885, 0.375, 0.3087], ["As", 0.6151, 0.625, 0.3087], ["As", 0.885, 0.875, 0.3087], ["Ga", 0.0, 0.0, 0.2646], ["In", 0.25, 0.25, 0.2646], ["Ga", 0.0, 0.5, 0.2646], ["In", 0.25, 0.75, 0.2646], ["Ga", 0.5, 0.0, 0.2646], ["In", 0.75, 0.25, 0.2646], ["Ga", 0.5, 0.5, 0.2646], ["In", 0.75, 0.75, 0.2646], ["As", 0.1151, 0.375, 0.2205], ["As", 0.385, 0.125, 0.2205], ["As", 0.1151, 0.875, 0.2205], ["As", 0.385, 0.625, 0.2205], ["As", 0.6151, 0.375, 0.2205], ["As", 0.885, 0.125, 0.2205], ["As", 0.6151, 0.875, 0.2205], ["As", 0.885, 0.625, 0.2205], ["Ga", 0.0, 0.25, 0.1764], ["In", 0.25, 0.0, 0.1764], ["Ga", 0.0, 0.75, 0.1764], ["In", 0.25, 0.5, 0.1764], ["Ga", 0.5, 0.25, 0.1764], ["In", 0.75, 0.0, 0.1764], ["Ga", 0.5, 0.75, 0.1764], ["In", 0.75, 0.5, 0.1764], ["As", 0.1151, 0.125, 0.1323], ["As", 0.385, 0.375, 0.1323], ["As", 0.1151, 0.625, 0.1323], ["As", 0.385, 0.875, 0.1323], ["As", 0.6151, 0.125, 0.1323], ["As", 0.885, 0.375, 0.1323], ["As", 0.6151, 0.625, 0.1323], ["As", 0.885, 0.875, 0.1323], ["Ga", 0.9908, 0.0079, 0.0891], ["In", 0.2471, 0.2565, 0.0874], ["Ga", 0.0034, 0.4999, 0.0907], ["In", 0.2488, 0.7561, 0.0875], ["Ga", 0.4958, 0.0015, 0.0892], ["In", 0.7483, 0.2502, 0.089], ["Ga", 0.4958, 0.5074, 0.0887], ["In", 0.7468, 0.7549, 0.0885], ["As", 0.1223, 0.3959, 0.0433], ["As", 0.3755, 0.1193, 0.0449], ["As", 0.1149, 0.896, 0.0477], ["As", 0.3844, 0.6311, 0.042], ["As", 0.6123, 0.3813, 0.0473], ["As", 0.8861, 0.1413, 0.0414], ["As", 0.6232, 0.8939, 0.0439], ["As", 0.8917, 0.629, 0.0501], ["Ga", 0.0053, 0.282, 0.9975], ["In", 0.1942, 0.0616, 0.0016], ["Ga", 0.0195, 0.7499, 0.0099], ["In", 0.2208, 0.5473, 0.995], ["Ga", 0.4922, 0.2511, 0.0083], ["In", 0.7292, 0.0451, 0.9978], ["Ga", 0.499, 0.7717, 0.0063], ["In", 0.7871, 0.4719, 0.012], ["O", 0.6102, 0.1808, 0.98], ["O", 0.5892, 0.7226, 0.9597], ["O", 0.7367, 0.3998, 0.7198], ["Ta", 0.7887, 0.5642, 0.8258], ["Ta", 0.9852, 0.6026, 0.758], ["O", 0.5841, 0.5989, 0.4754], ["Si", 0.2254, 0.481, 0.7859], ["Si", 0.9417, 0.0828, 0.7407], ["O", 0.5451, 0.9558, 0.6021], ["Ta", 0.3997, 0.3632, 0.5656], ["O", 0.0088, 0.2855, 0.5194], ["Ta", 0.277, 0.0352, 0.5297], ["O", 0.3921, 0.0485, 0.6693], ["O", 0.6875, 0.6465, 0.6976], ["Si", 0.1378, 0.9783, 0.6864], ["O", 0.4579, 0.877, 0.4578], ["O", 0.2566, 0.9603, 0.482], ["O", 0.5807, 0.4113, 0.5748], ["Ta", 0.0352, 0.7157, 0.6538], ["O", 0.145, 0.5774, 0.7664], ["O", 0.3565, 0.4781, 0.458], ["O", 0.8674, 0.0901, 0.8678], ["O", 0.0978, 0.1809, 0.9741], ["Ta", 0.9455, 0.7773, 0.9176], ["O", 0.9164, 0.3282, 0.7984], ["O", 0.6635, 0.1873, 0.5887], ["O", 0.7383, 0.0634, 0.9359], ["O", 0.6928, 0.8141, 0.7529], ["Ta", 0.849, 0.3348, 0.5148], ["Ta", 0.6473, 0.2101, 0.9221], ["O", 0.4709, 0.3045, 0.7202], ["O", 0.1103, 0.6685, 0.9781], ["O", 0.2621, 0.3723, 0.7575], ["O", 0.7525, 0.5477, 0.9572], ["Ta", 0.2291, 0.1896, 0.8623], ["Ta", 0.8132, 0.8547, 0.7858], ["O", 0.5635, 0.6325, 0.5789], ["O", 0.1272, 0.5307, 0.478], ["O", 0.9072, 0.3899, 0.9721], ["O", 0.7896, 0.7175, 0.8265], ["O", 0.0823, 0.377, 0.5834], ["O", 0.9464, 0.5919, 0.5671], ["O", 0.3814, 0.3193, 0.9782], ["O", 0.095, 0.8577, 0.6687], ["Ta", 0.5435, 0.7852, 0.6015], ["Ta", 0.5692, 0.7676, 0.7156], ["O", 0.5157, 0.4884, 0.6787], ["O", 0.9888, 0.4461, 0.7276], ["O", 0.8504, 0.9852, 0.752], ["O", 0.4701, 0.2054, 0.6221], ["O", 0.5138, 0.8191, 0.5402], ["O", 0.2915, 0.5067, 0.941], ["O", 0.7489, 0.4864, 0.6311], ["O", 0.4584, 0.454, 0.8735], ["O", 0.2592, 0.3835, 0.5289], ["O", 0.0327, 0.0355, 0.7096], ["O", 0.6993, 0.8461, 0.4888], ["Ta", 0.5295, 0.096, 0.5752], ["Ta", 0.9898, 0.062, 0.8343], ["O", 0.2748, 0.308, 0.8946], ["Si", 0.3775, 0.9977, 0.7138], ["Ta", 0.8224, 0.9915, 0.524], ["Ta", 0.5595, 0.9184, 0.5015], ["O", 0.3008, 0.2022, 0.8146], ["O", 0.069, 0.232, 0.8515], ["Ta", 0.217, 0.935, 0.8999], ["O", 0.6564, 0.021, 0.5366], ["Ta", 0.483, 0.4747, 0.8211], ["O", 0.8956, 0.0822, 0.5553], ["O", 0.0077, 0.117, 0.782], ["O", 0.7192, 0.5594, 0.885], ["O", 0.9482, 0.9195, 0.8214], ["O", 0.5049, 0.265, 0.9145], ["Ta", 0.2707, 0.5286, 0.5008], ["Ta", 0.2517, 0.7441, 0.5662], ["O", 0.8906, 0.983, 0.474], ["O", 0.2886, 0.6988, 0.5071], ["O", 0.8419, 0.4262, 0.8582], ["O", 0.8887, 0.2048, 0.7262], ["O", 0.2554, 0.1872, 0.5048], ["O", 0.3553, 0.0599, 0.5858], ["Ta", 0.6055, 0.5448, 0.5326], ["O", 0.3727, 0.7526, 0.5988], ["Ta", 0.4634, 0.3358, 0.6615], ["Ta", 0.6141, 0.5888, 0.9272], ["O", 0.3462, 0.5358, 0.8013], ["O", 0.272, 0.2641, 0.5888], ["Ta", 0.3045, 0.1426, 0.6333], ["O", 0.1578, 0.4274, 0.824], ["Ta", 0.3776, 0.2593, 0.7615], ["O", 0.9719, 0.5505, 0.8207], ["O", 0.7814, 0.2052, 0.4953], ["O", 0.4227, 0.8529, 0.967], ["Ta", 0.1455, 0.2557, 0.5456], ["Ta", 0.8562, 0.4629, 0.9167], ["Ta", 0.8737, 0.3572, 0.745], ["O", 0.4459, 0.0332, 0.5237], ["O", 0.9019, 0.735, 0.6277], ["O", 0.7077, 0.7879, 0.5971], ["O", 0.7073, 0.428, 0.5157], ["O", 0.6306, 0.5291, 0.8118], ["O", 0.213, 0.5727, 0.5599], ["O", 0.8973, 0.4268, 0.4724], ["O", 0.9292, 0.8181, 0.9703], ["O", 0.4803, 0.3295, 0.7996], ["O", 0.4344, 0.4993, 0.5313], ["Ta", 0.6727, 0.4996, 0.6803], ["Ta", 0.7305, 0.994, 0.8783], ["O", 0.0726, 0.5532, 0.6438], ["O", 0.517, 0.6761, 0.8906], ["O", 0.3782, 0.1048, 0.7461], ["O", 0.4736, 0.9051, 0.7234], ["O", 0.7238, 0.9364, 0.8262], ["O", 0.3419, 0.8394, 0.8894], ["O", 0.744, 0.3345, 0.9206], ["Ta", 0.0778, 0.5306, 0.5889], ["O", 0.8832, 0.8458, 0.545], ["O", 0.2454, 0.9526, 0.7156], ["O", 0.1322, 0.0303, 0.8592], ["O", 0.0816, 0.1277, 0.4561], ["O", 0.6322, 0.32, 0.6547], ["O", 0.4722, 0.2386, 0.5448], ["O", 0.2029, 0.9556, 0.9523], ["O", 0.8271, 0.8622, 0.8979], ["O", 0.9949, 0.6643, 0.705], ["O", 0.4872, 0.6719, 0.7422], ["O", 0.6473, 0.1323, 0.8719], ["Ta", 0.0072, 0.3938, 0.8427], ["O", 0.1712, 0.0656, 0.6506], ["O", 0.3063, 0.0741, 0.8917], ["O", 0.9209, 0.6212, 0.9113], ["O", 0.602, 0.0547, 0.4568], ["O", 0.5363, 0.7685, 0.6571], ["O", 0.0832, 0.8344, 0.8963], ["O", 0.3129, 0.2683, 0.6696], ["Ta", 0.8322, 0.7211, 0.572], ["Ta", 0.6989, 0.3391, 0.6014], ["O", 0.5248, 0.4782, 0.9477], ["O", 0.2205, 0.8914, 0.5538], ["O", 0.0067, 0.4124, 0.8998], ["O", 0.3993, 0.4241, 0.6185], ["O", 0.7414, 0.6428, 0.5344], ["O", 0.8293, 0.5334, 0.7696], ["O", 0.1269, 0.7227, 0.6021], ["Ta", 0.3863, 0.3884, 0.9277], ["O", 0.8383, 0.3439, 0.5733], ["Ta", 0.483, 0.8156, 0.9165], ["O", 0.9342, 0.7482, 0.7712], ["O", 0.5877, 0.9186, 0.8993], ["O", 0.1427, 0.1033, 0.5593]]}, "structure_after_r2scan": {"lattice_angstrom": [[11.782, 0.0, 0.0], [0.0, 11.782, 0.0], [0.0, 0.0, 33.397]], "sites_fractional": [["Ga", 0.9974, 0.0146, 0.435], ["In", 0.2348, 0.1956, 0.4407], ["Ga", 0.0161, 0.4786, 0.4402], ["In", 0.2943, 0.7924, 0.4513], ["Ga", 0.5168, 0.9761, 0.4186], ["In", 0.7019, 0.1844, 0.4396], ["Ga", 0.4969, 0.5151, 0.4336], ["In", 0.7221, 0.7054, 0.4475], ["As", 0.1292, 0.358, 0.3967], ["As", 0.3854, 0.1147, 0.392], ["As", 0.1132, 0.8609, 0.4028], ["As", 0.3831, 0.6481, 0.3949], ["As", 0.6101, 0.3633, 0.4011], ["As", 0.8743, 0.1321, 0.3929], ["As", 0.6409, 0.8427, 0.387], ["As", 0.8914, 0.6188, 0.4035], ["Ga", 0.9996, 0.2519, 0.3522], ["In", 0.2368, 0.9868, 0.3534], ["Ga", 0.9992, 0.7491, 0.3549], ["In", 0.2518, 0.5026, 0.355], ["Ga", 0.4982, 0.2516, 0.3519], ["In", 0.7543, 0.0001, 0.35], ["Ga", 0.4999, 0.7499, 0.3481], ["In", 0.7512, 0.4954, 0.3567], ["As", 0.1151, 0.125, 0.3087], ["As", 0.385, 0.375, 0.3087], ["As", 0.1151, 0.625, 0.3087], ["As", 0.385, 0.875, 0.3087], ["As", 0.6151, 0.125, 0.3087], ["As", 0.885, 0.375, 0.3087], ["As", 0.6151, 0.625, 0.3087], ["As", 0.885, 0.875, 0.3087], ["Ga", 0.0, 0.0, 0.2646], ["In", 0.25, 0.25, 0.2646], ["Ga", 0.0, 0.5, 0.2646], ["In", 0.25, 0.75, 0.2646], ["Ga", 0.5, 0.0, 0.2646], ["In", 0.75, 0.25, 0.2646], ["Ga", 0.5, 0.5, 0.2646], ["In", 0.75, 0.75, 0.2646], ["As", 0.1151, 0.375, 0.2205], ["As", 0.385, 0.125, 0.2205], ["As", 0.1151, 0.875, 0.2205], ["As", 0.385, 0.625, 0.2205], ["As", 0.6151, 0.375, 0.2205], ["As", 0.885, 0.125, 0.2205], ["As", 0.6151, 0.875, 0.2205], ["As", 0.885, 0.625, 0.2205], ["Ga", 0.0, 0.25, 0.1764], ["In", 0.25, 0.0, 0.1764], ["Ga", 0.0, 0.75, 0.1764], ["In", 0.25, 0.5, 0.1764], ["Ga", 0.5, 0.25, 0.1764], ["In", 0.75, 0.0, 0.1764], ["Ga", 0.5, 0.75, 0.1764], ["In", 0.75, 0.5, 0.1764], ["As", 0.1151, 0.125, 0.1323], ["As", 0.385, 0.375, 0.1323], ["As", 0.1151, 0.625, 0.1323], ["As", 0.385, 0.875, 0.1323], ["As", 0.6151, 0.125, 0.1323], ["As", 0.885, 0.375, 0.1323], ["As", 0.6151, 0.625, 0.1323], ["As", 0.885, 0.875, 0.1323], ["Ga", 0.9943, 0.0043, 0.0892], ["In", 0.2509, 0.2525, 0.0869], ["Ga", 0.0069, 0.4961, 0.0905], ["In", 0.2534, 0.7506, 0.0876], ["Ga", 0.4991, 0.9979, 0.0892], ["In", 0.7501, 0.2477, 0.0889], ["Ga", 0.4978, 0.5034, 0.0882], ["In", 0.7506, 0.7504, 0.089], ["As", 0.1247, 0.3902, 0.042], ["As", 0.3766, 0.1113, 0.0444], ["As", 0.1169, 0.8881, 0.0479], ["As", 0.3831, 0.623, 0.0401], ["As", 0.6128, 0.375, 0.0456], ["As", 0.8882, 0.1345, 0.0411], ["As", 0.6255, 0.8858, 0.0441], ["As", 0.8934, 0.6227, 0.0497], ["Ga", 0.0107, 0.2675, 0.9978], ["In", 0.1989, 0.0481, 0.0003], ["Ga", 0.0216, 0.7421, 0.0096], ["In", 0.2184, 0.5407, 0.9915], ["Ga", 0.498, 0.2378, 0.0071], ["In", 0.7347, 0.0309, 0.998], ["Ga", 0.5036, 0.7618, 0.0061], ["In", 0.7929, 0.4615, 0.0124], ["O", 0.6143, 0.1635, 0.979], ["O", 0.5909, 0.705, 0.9597], ["O", 0.7334, 0.368, 0.7203], ["Ta", 0.7928, 0.5363, 0.8266], ["Ta", 0.9868, 0.5687, 0.757], ["O", 0.5865, 0.5894, 0.4739], ["Si", 0.229, 0.4478, 0.7846], ["Si", 0.9423, 0.0552, 0.7407], ["O", 0.5484, 0.9345, 0.6017], ["Ta", 0.404, 0.3458, 0.5637], ["O", 0.0145, 0.27, 0.5175], ["Ta", 0.2809, 0.017, 0.529], ["O", 0.3879, 0.0269, 0.6704], ["O", 0.6847, 0.6151, 0.6984], ["Si", 0.1352, 0.9537, 0.6851], ["O", 0.4649, 0.8648, 0.4569], ["O", 0.2606, 0.9442, 0.4809], ["O", 0.5896, 0.3923, 0.5718], ["Ta", 0.0355, 0.6893, 0.6535], ["O", 0.1472, 0.5407, 0.764], ["O", 0.3599, 0.4675, 0.4558], ["O", 0.8842, 0.0531, 0.8688], ["O", 0.1017, 0.1673, 0.9729], ["Ta", 0.9515, 0.7533, 0.9199], ["O", 0.9202, 0.2974, 0.7992], ["O", 0.6656, 0.1684, 0.5892], ["O", 0.7418, 0.0405, 0.9358], ["O", 0.6934, 0.7869, 0.7533], ["Ta", 0.8564, 0.3239, 0.5125], ["Ta", 0.6519, 0.1901, 0.9211], ["O", 0.4709, 0.2586, 0.7189], ["O", 0.1047, 0.6611, 0.9738], ["O", 0.2668, 0.3364, 0.7572], ["O", 0.7581, 0.5316, 0.9569], ["Ta", 0.234, 0.1663, 0.8638], ["Ta", 0.8172, 0.8252, 0.7856], ["O", 0.5714, 0.6125, 0.5787], ["O", 0.132, 0.5209, 0.4765], ["O", 0.9124, 0.3772, 0.972], ["O", 0.7943, 0.6896, 0.826], ["O", 0.0885, 0.3582, 0.5818], ["O", 0.953, 0.5727, 0.5642], ["O", 0.3868, 0.3007, 0.9755], ["O", 0.0869, 0.8348, 0.6682], ["Ta", 0.5505, 0.7641, 0.6011], ["Ta", 0.5705, 0.7402, 0.7162], ["O", 0.5108, 0.4571, 0.683], ["O", 0.9863, 0.4126, 0.7265], ["O", 0.8551, 0.953, 0.7508], ["O", 0.4724, 0.1741, 0.6243], ["O", 0.5242, 0.7981, 0.5389], ["O", 0.2953, 0.4906, 0.9391], ["O", 0.7499, 0.4621, 0.6322], ["O", 0.462, 0.4334, 0.8711], ["O", 0.263, 0.3663, 0.5262], ["O", 0.0333, 0.0175, 0.7079], ["O", 0.7078, 0.8365, 0.4876], ["Ta", 0.5334, 0.076, 0.5761], ["Ta", 0.0028, 0.0254, 0.8337], ["O", 0.2798, 0.291, 0.8929], ["Si", 0.3737, 0.9688, 0.7139], ["Ta", 0.8277, 0.9708, 0.5242], ["Ta", 0.5651, 0.9025, 0.5014], ["O", 0.3125, 0.1728, 0.817], ["O", 0.0743, 0.2024, 0.8521], ["Ta", 0.2202, 0.9109, 0.902], ["O", 0.6618, 0.0045, 0.5364], ["Ta", 0.4882, 0.45, 0.8187], ["O", 0.8969, 0.0638, 0.5558], ["O", 0.0103, 0.0867, 0.782], ["O", 0.7241, 0.5348, 0.8844], ["O", 0.9581, 0.8855, 0.8189], ["O", 0.5109, 0.246, 0.912], ["Ta", 0.2747, 0.5141, 0.4991], ["Ta", 0.2561, 0.7257, 0.5658], ["O", 0.8978, 0.9739, 0.4747], ["O", 0.2943, 0.6829, 0.5067], ["O", 0.847, 0.3998, 0.8588], ["O", 0.8832, 0.1751, 0.7276], ["O", 0.2621, 0.1683, 0.504], ["O", 0.3572, 0.0387, 0.5851], ["Ta", 0.6101, 0.5297, 0.5302], ["O", 0.3792, 0.7361, 0.5974], ["Ta", 0.4625, 0.3088, 0.6618], ["Ta", 0.6204, 0.5714, 0.9271], ["O", 0.3487, 0.5055, 0.7986], ["O", 0.2784, 0.2452, 0.5867], ["Ta", 0.3046, 0.119, 0.6326], ["O", 0.1611, 0.396, 0.8228], ["Ta", 0.3824, 0.2248, 0.7629], ["O", 0.9751, 0.5209, 0.8197], ["O", 0.7865, 0.1969, 0.4935], ["O", 0.4332, 0.8449, 0.9663], ["Ta", 0.1506, 0.2386, 0.5442], ["Ta", 0.8627, 0.441, 0.9173], ["Ta", 0.871, 0.3284, 0.7463], ["O", 0.4509, 0.014, 0.524], ["O", 0.9024, 0.7059, 0.6274], ["O", 0.7142, 0.7724, 0.5954], ["O", 0.7126, 0.4186, 0.5121], ["O", 0.637, 0.5027, 0.8104], ["O", 0.2204, 0.554, 0.5588], ["O", 0.9045, 0.4147, 0.4699], ["O", 0.9261, 0.8054, 0.971], ["O", 0.4885, 0.304, 0.7978], ["O", 0.4403, 0.4815, 0.529], ["Ta", 0.6697, 0.4679, 0.6813], ["Ta", 0.7406, 0.97, 0.8789], ["O", 0.0752, 0.5282, 0.6422], ["O", 0.5261, 0.6586, 0.89], ["O", 0.3734, 0.0696, 0.7485], ["O", 0.4704, 0.8754, 0.7221], ["O", 0.7347, 0.9115, 0.8262], ["O", 0.3457, 0.8184, 0.8905], ["O", 0.7499, 0.3131, 0.9215], ["Ta", 0.0835, 0.5121, 0.5874], ["O", 0.8933, 0.8256, 0.5442], ["O", 0.2418, 0.9229, 0.714], ["O", 0.1495, 0.9989, 0.8556], ["O", 0.0892, 0.1211, 0.4528], ["O", 0.6292, 0.3001, 0.6532], ["O", 0.4774, 0.2195, 0.5455], ["O", 0.2019, 0.9276, 0.9547], ["O", 0.8324, 0.8341, 0.898], ["O", 0.0003, 0.6327, 0.7045], ["O", 0.4882, 0.6443, 0.7424], ["O", 0.6644, 0.1123, 0.8707], ["Ta", 0.0114, 0.3636, 0.8428], ["O", 0.1721, 0.0383, 0.6489], ["O", 0.3002, 0.0571, 0.8987], ["O", 0.9272, 0.5967, 0.9113], ["O", 0.6047, 0.0464, 0.4569], ["O", 0.5447, 0.7442, 0.6567], ["O", 0.0834, 0.8159, 0.8967], ["O", 0.3075, 0.2499, 0.6663], ["Ta", 0.8381, 0.702, 0.5708], ["Ta", 0.7035, 0.3212, 0.6002], ["O", 0.5293, 0.4602, 0.9459], ["O", 0.2233, 0.8719, 0.5524], ["O", 0.0121, 0.3858, 0.8996], ["O", 0.4111, 0.4001, 0.6167], ["O", 0.7452, 0.63, 0.5325], ["O", 0.8322, 0.5001, 0.7694], ["O", 0.1324, 0.6996, 0.6026], ["Ta", 0.3907, 0.3721, 0.9259], ["O", 0.8401, 0.3295, 0.571], ["Ta", 0.4902, 0.7978, 0.9162], ["O", 0.9339, 0.7144, 0.7696], ["O", 0.5933, 0.8989, 0.8965], ["O", 0.1459, 0.0858, 0.5577]]}, "definitions": "The barrier for holes is the channel's valence edge less the insulator's, and that for electrons is the insulator's conduction edge less the channel's. By our own rule, the glass's valence edge passes over one filled level for every 20 anions, which in oxides usually puts it 0.2 to 0.7 eV under the highest, and with nitrogen can put it further. Its conduction edge passes over up to as many empty levels that are spread over fewer than ten atoms.", "run_times": ["r²SCAN and HSE06 on the channel's crystal in our DFT code (8 atoms): 279 s on 16 vCPUs (AMD EPYC).", "melt, quench and vibrations of the glass with PET-MAD, 6 runs (100 atoms): 1,555 to 1,980 s each on 4 vCPUs (AMD EPYC).", "r²SCAN relaxation of the glass in our DFT code, 6 runs (100 atoms): 198 to 371 s each on 16 vCPUs (AMD EPYC, Intel Xeon).", "levels of the glass in our DFT code, once with HSE06 and twice with dielectric-dependent PBE0, 6 runs (100 atoms): 230 to 503 s each on 16 vCPUs (AMD EPYC, Intel Xeon).", "melt and quench of the insulator on the channel with PET-MAD, 10 runs (238 atoms): 548 to 1,627 s each on 16 vCPUs (AMD EPYC, Intel Xeon).", "r²SCAN relaxation of the stack in our DFT code, 10 runs (238 atoms): 249 to 848 s each on 16 vCPUs (AMD EPYC, Intel Xeon)."]}